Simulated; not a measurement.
{"property": "binding of a point defect to a dislocation", "host": "GaAs", "host_structure": "zinc-blende", "dislocation": "Lomer edge dislocation", "burgers_vector": "1/2⟨110⟩, 4.01 Å long", "line": "⟨110⟩", "glide_plane": "{001}", "core": "Ga core", "form": "5/7 ring (rings as seen along the line)", "defect": "Si in place of Ga", "series": ["Substitutes for Ga, and its vacancy, at the Lomer edge dislocation (Ga core) in GaAs, by defect", "Si in place of Ga at the dislocations of GaAs, by dislocation"], "definition": "The defect's energy in the perfect crystal less that at its best place found at the core, each over the same cell without it, so that a positive value means attraction. The defect is defined by the atoms added and removed, and may take any shape. The main value has the Fermi level 47% of the way up each method's own gap, which is about as near to the middle as the clean cores stay neutral in HSE06, and on each side the charge that HSE06 makes stable there, among those found. The cores' own bands keep their filling.", "cell": "A periodic cell of 560 atoms, 16.0 Å long along the line, has two straight dislocations of opposite sign. Each lies 20 Å from the nearest other, and the cell was strained to cancel its mean stress, except along the line. The two cores are chemically unlike, and can carry opposite charges, which shifts each one's electrostatic potential. One dislocation takes the defect.", "method": "Plane-wave PAW DFT in our DFT code, at 0 K, with no vibrations or spin–orbit coupling. Every run has a cutoff of 330 eV (the middle of its fade, and below the program's default for many elements), with our DFT code's larger frozen core for As, and Gaussian smearing of 0.01 eV. r²SCAN relaxed the structures, at its own lattice. The values in HSE06 and a dielectric-dependent r²SCAN hybrid (8.6% exact exchange, which is 1/ε∞ in r²SCAN) are single points on those. Each supercell's energy follows our DFT code's search for lower electronic states, magnetic ones included. The reference is a perfect supercell of 576 atoms with the same length along the line. Forces are under 0.02 eV/Å, at the k-point (¼, ¼, ¼). Charged cells have Kumagai and Oba's correction, with r²SCAN's static permittivity (a mean of 13.7), and the two cells are aligned by the potential at the atoms farthest from the cores. A charge counts only where our own test finds its carriers bound to the defect, and not spread through the cell or along a core. A carrier that only a hybrid's own relaxation would trap is missed.", "search": "At the core the learned potential PET-MAD made 54 relaxations, from unlike sites and from random leaps. At each charge of the main search another learned potential relaxed 32 starts. DFT relaxed 10 structures: the lowest of those and some sites picked for their strain or bonding, and at other charges its own lowest and some with a bond opened. The perfect crystal was searched likewise, with 6 in DFT.", "known_errors": "This kind of calculation missed its small check against measurements. In Si, r²SCAN binds neutral O 44% and neutral B 90% more strongly than measured, and neutral Au 53% more weakly, though measurements average over sites. A weaker check of sites, mostly against images of nitride alloys, passed with 9 of 10: in eight cases in GaN, AlN and diamond (four from one experiment) r²SCAN puts the solute on the observed side of the core, as its size alone would, and in GaN it picks the dislocation that gathers more Al, but not the one that gathers more Mg. Binding energies in other hosts, and the charge levels, are unchecked. In 15 repeats, a cell with 1.8 times the atoms changed r²SCAN's binding by 0.025 eV (3%) on average, and by up to 0.08 eV (20%) for a charged dopant in GaAs. In 5, a longer line changed it by 0.016 eV (1%) on average. In 29 random cases, two searches from different seeds, one twice as wide and neither with exchanges of atoms, gave main values within 0.05 eV in 25. For a vacancy and an interstitial in SiC they differed by 0.6 and 0.7 eV (19 and 66%). In 6 cases the energy at some charge differed by over 0.1 eV, so the other charges and the levels are less sure. On 67 bindings in 14 semiconductors, r²SCAN in VASP differed by 0.024 eV (2%) on average, and at most by 0.18 eV (43%), for Cu in InP. That leaves out five in which VASP ended in another spin state, and those in which it gave no value. In 58 tests of r²SCAN, PBEsol and RPBE on small cells, these settings gave forces within 0.5% of those at 600 eV with the default cores.", "doubts": ["A charged defect's binding here includes the electrostatic potential of a charged line, which depends on the distance to the other core, and in a real crystal on its screening.", "Some of these results are doubtful; see the notes after them."], "charge": {"at_the_core": 1, "in_the_perfect_crystal": 1}, "binding_energy_eV": {"r²SCAN": 1.01, "HSE06": 1.07, "dielectric-dependent r²SCAN hybrid": 1.05}, "agreement": "All find attraction. They span 0.06 eV, or 6% of their mean size.", "by_charge": {"+1": {"r²SCAN at the core": "4 As at 2.31–2.35 Å, 0.0 μB", "r²SCAN in the perfect crystal": "4 As at 2.40 Å, 0.0 μB", "binding_eV": {"r²SCAN": 1.01, "HSE06": 1.07}}, "0": {"r²SCAN at the core": "leaves electrons in a band", "r²SCAN in the perfect crystal": "leaves electrons in a band"}, "−1": {"r²SCAN at the core": "leaves electrons in a band", "r²SCAN in the perfect crystal": "3 As at 2.40 Å, 0.0 μB, and metastable, as freeing carriers to a band gains 1.30 eV"}}, "charge_levels": {"about": "Transitions between the charges that count, in eV above the perfect crystal's valence edge, so with no shallow, hydrogen-like ones. HSE06 has only the charges that r²SCAN makes stable in or near its gap, at the core or in the crystal. The core's are given only within the window in which the clean core stays neutral, as judged by the clean array's bands and by opening a bond to trap two carriers.", "r²SCAN": {"crystal's_gap": 0.96, "in_the_perfect_crystal": "none found", "window": [0.24, 0.37], "at_the_core": "none found", "binding_eV_with_the_Fermi_level_at_the_window's_ends": [1.01, 1.01]}, "HSE06": {"crystal's_gap": 1.36, "in_the_perfect_crystal": "none found", "window": [0.28, 0.69], "at_the_core": "none found", "binding_eV_with_the_Fermi_level_at_the_window's_ends": [1.07, 1.07]}}, "by_place": {"about": "r²SCAN's binding at each unlike place that it relaxed, with the charge +1 there and in the perfect crystal. ", "columns": ["x from the core's middle (Å)", "y", "the clean site's volume (% over the crystal's)", "nearest atoms", "binding (eV)"], "rows": [[0.0, -4.4, -10.6, "4 As at 2.31–2.35 Å", 1.01], [1.3, -1.7, 1.9, "3 As + 1 Ga at 2.37–2.47 Å", 0.93], [5.1, -1.2, 1.5, "4 As at 2.34–2.52 Å", 0.12], [-10.1, 7.5, 0.0, "4 As at 2.37–2.41 Å", -0.01, "between the dislocations"], [0.0, 4.2, 11.0, "4 As at 2.45–2.50 Å", -0.14]]}, "structures_in_r²SCAN": {"about": "Of the main states. Atoms are given in Å from the guest, with z along the line, and at the core y normal to {001}. The crystal's nearest neighbours are 2.45 Å apart. A Löwdin charge depends on its basis, and suits only a comparison of the two places.", "clean_core": {"period_ang": 4.01, "in_8.02_ang_of_line": {"rings_of_3_4_5_or_7_atoms": {"5": 4, "7": 4}, "atoms_without_their_four_usual_neighbours": {"Ga bonded to 3 As and 1 Ga": 4}}, "shortest_and_longest_bonds_ang": {"Ga–As": [2.37, 2.71], "Ga–Ga": [2.43, 2.44]}, "least_and_greatest_bond_angle_deg": [98, 133]}, "at_the_core": {"ang_from_the_core's_middle": 4.4, "side": "the extra half-plane's (compressed)", "clean_site's_Voronoi_volume_percent_over_the_crystal's": -10.6, "clean_site's_neighbours": {"As": 4}, "electron's_potential_energy_at_the_clean_site_over_the_far_atoms'_eV": 0.77, "nearest_atoms": "4 As at 2.31–2.35 Å", "ang_off_its_site": 0.01, "host_atoms_that_moved_over_0.3_bonds": 0, "Lowdin_charge_e": 0.39, "moment_added_to_the_cell_muB": 0.0, "charge_correction_eV": 0.06, "atoms": ["Si 0.00 0.00 0.00", "As 1.79 1.46 0.00", "As -1.79 1.46 0.00", "As 0.00 -1.31 -1.95", "As 0.00 -1.31 1.95", "Ga 1.21 2.78 -2.02", "Ga -1.21 2.78 -2.02", "Ga 1.22 2.78 2.02", "Ga -1.21 2.78 2.02", "Ga -3.78 0.13 0.00", "Ga 3.78 0.13 0.00", "Ga 2.00 -2.65 1.98", "Ga -2.00 -2.65 -1.98", "Ga 2.00 -2.65 -1.98", "Ga -2.00 -2.65 1.98", "Ga 0.00 0.02 4.01", "Ga 0.00 0.02 -4.01"]}, "in_the_perfect_crystal": {"nearest_atoms": "4 As at 2.40 Å", "ang_off_its_site": 0.0, "host_atoms_that_moved_over_0.3_bonds": 0, "Lowdin_charge_e": 0.38, "moment_added_to_the_cell_muB": 0.0, "charge_correction_eV": 0.06, "atoms": ["Si 0.00 0.00 0.00", "As 0.00 2.40 0.00", "As -2.26 -0.80 0.00", "As 1.13 -0.80 -1.96", "As 1.13 -0.80 1.96", "Ga 3.49 0.02 -1.98", "Ga -1.17 3.26 -2.03", "Ga 3.49 0.02 1.98", "Ga -3.46 0.02 -2.03", "Ga 1.14 -3.29 -1.98", "Ga -1.17 3.26 2.03", "Ga 1.14 -3.29 1.98", "Ga 2.34 3.26 0.00", "Ga -3.46 0.02 2.03", "Ga -2.29 -3.29 0.00", "Ga -0.03 0.02 -4.01", "Ga -0.03 0.02 4.01"]}}, "notes_on_the_results": {"doubts": ["In r²SCAN the clean cell would itself take up charge at that Fermi level, so the neutral line isn't the true reference there.", "So whatever happens over about 5 Å from a core may owe more to the cell than to a lone dislocation."]}, "run_times": ["r²SCAN relaxation of the host alone in the dipole's cell, with a search for lower electronic states, in our DFT code (560 atoms): 49 s on one H200.", "a search of a defect's sites and shapes, with the learned potential PET-MAD, 2 runs (560 to 576 atoms): 178 to 216 s each on 16 vCPUs (AMD EPYC).", "r²SCAN relaxation of the defect in the dipole's cell, with a search for lower electronic states, in our DFT code, 10 runs (560 atoms): 43 to 80 s each on one H100.", "relaxations with a learned potential, and not DFT, 6 runs (560 to 576 atoms): 4 to 6 s each on one shared H100.", "HSE06 single point of the defect in the dipole's cell, with a search for lower electronic states, in our DFT code (560 atoms): 90 s on one H100.", "HSE06 single point of the host alone in the dipole's cell, with a search for lower electronic states, in our DFT code (560 atoms): 83 s on one H200.", "r²SCAN relaxation of carriers that the clean core traps, in the dipole's cell, with a search for lower electronic states, in our DFT code, 2 runs (560 atoms): 45 to 52 s each on one H200.", "HSE06 single point of carriers that the clean core traps, in the dipole's cell, with a search for lower electronic states, in our DFT code (560 atoms): 82 s on one H200.", "dielectric-dependent r²SCAN hybrid single point of the defect in the dipole's cell, with a search for lower electronic states, in our DFT code (560 atoms): 124 s on one H100.", "dielectric-dependent r²SCAN hybrid single point of the host alone in the dipole's cell, with a search for lower electronic states, in our DFT code (560 atoms): 116 s on one H200.", "r²SCAN relaxation of the host alone in the perfect supercell, with a search for lower electronic states, in our DFT code (576 atoms): 41 s on one H100.", "r²SCAN relaxation of the defect in the perfect supercell, with a search for lower electronic states, in our DFT code, 6 runs (576 atoms): 44 to 122 s each on one H200.", "HSE06 single point of the defect in the perfect supercell, with a search for lower electronic states, in our DFT code (576 atoms): 89 s on one H200.", "HSE06 single point of the host alone in the perfect supercell, with a search for lower electronic states, in our DFT code (576 atoms): 87 s on one H200.", "dielectric-dependent r²SCAN hybrid single point of the defect in the perfect supercell, with a search for lower electronic states, in our DFT code (576 atoms): 124 s on one H200.", "dielectric-dependent r²SCAN hybrid single point of the host alone in the perfect supercell, with a search for lower electronic states, in our DFT code (576 atoms): 114 s on one H200."]}